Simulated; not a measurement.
{"formula": "Zr4TiIn5", "space_group": "P4/mmm", "property": "magnetic moments under pressure", "method": {"name": "r²SCAN, from cells of slightly less and more volume with the shape and atoms relaxed, at 0 K", "program": "dft", "known_error": "In our tests of r²SCAN on three strongly magnetic metals, the net moment's fall with pressure was within 12% of the measured one in two of them, but three times too small in YFe₂, and in 29 crystals whose d ln m/d ln V was 1 or more, another meta-GGA found no magnetic order in half, and typically differed by a factor of two in the rest."}, "notes": ["The remaining notes are on the crystal's structure and ground state.", "r²SCAN can give a metal moments that are too large, or that the real one lacks, and can choose the wrong order."], "caution": "The crystal's structure or ground state is in some doubt; see the notes after the results.", "structure": {"cell": {"a": 3.112, "c": 22.133}, "sites": [["Zr", "2g", 0, 0, 0.1967], ["Zr", "2g", 0, 0, 0.3984], ["Ti", "1a", 0, 0, 0], ["In", "1d", 0.5, 0.5, 0.5], ["In", "2h", 0.5, 0.5, 0.0943], ["In", "2h", 0.5, 0.5, 0.2975]], "relaxed_in": "r²SCAN", "starting_structure": "a calculated one from the Alexandria database"}, "values": {"log_moment_slope_with_log_volume": 1.71, "hydrostatic_bulk_modulus_GPa": 98.2}, "ground_state": {"method": "r²SCAN", "program": "dft", "energy_above_hull_meV_per_atom": 13, "magnetic_order": "antiferromagnetic", "kind_of_order_is_decided_in_this_method": false}, "notes_on_the_results": {"notes": ["With 2% less and more volume (steps of 0.02 in ln V), and the shape and atoms relaxed, in the same magnetic order, the pressure changes by +2.05 and −1.88 GPa, which is a bulk modulus of 98.2 GPa. Each 1% of volume changes a by 0.32% and c by 0.35%.", "The integral of the spin density's size, which is 0.17 μB per atom, changes by −3.42% when squeezed and by +3.41% when stretched, so d ln m/d ln V is 1.71.", "The remaining notes are on the crystal's structure and ground state.", "The magnetic order is undecided, since the lowest states are too close to rank with confidence."]}, "run_times": {"this_property": ["r²SCAN relaxation in a fixed cell, 7 runs (20 atoms, 242 k-points, spin-polarised): from 35 s (2 steps) to 74 s (3 steps) on 16 vCPUs (Intel Xeon), summing to 5.5 min."]}}